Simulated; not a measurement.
{"formula": "Sr4MgNb3O12", "space_group": "Im-3m", "property": "electric field gradients and quadrupole couplings", "method": {"name": "r²SCAN", "program": "dft", "known_error": "In our tests on 74 crystals, 83 quadrupole couplings of various elements lay typically 10% from the measured ones, and within 25% four times in five, though small ones can be far off."}, "notes": ["The gradients are for atoms at rest. Vzz is the tensor's principal value of largest size. A coupling is the size of eQVzz/h, for the isotope's tabulated quadrupole moment Q (Stone, IAEA, INDC(NDS)-0833, 2021). A site's number counts its element's sites in the structure's order."], "caution": "Some of these results are doubtful; see the notes after them.", "structure": {"cell": {"a": 8.034}, "sites": [["Sr", "8c", 0.25, 0.25, 0.25], ["Mg", "2a", 0, 0, 0], ["Nb", "6b", 0, 0.5, 0.5], ["O", "12d", 0.25, 0, 0.5], ["O", "12e", 0.2572, 0, 0]], "relaxed_in": "r²SCAN", "starting_structure": "a calculated one from the Alexandria database"}, "values": {"sites": {"Sr": {"Vzz_1e21_V_per_m2": -2.08, "asymmetry": 0.0, "isotope": "87Sr", "quadrupole_coupling_size_MHz": 15.4, "highest_NQR_line_MHz": 2.56}, "Mg": {"Vzz_1e21_V_per_m2": 0.0}, "Nb": {"Vzz_1e21_V_per_m2": -11.5, "asymmetry": 0.0, "Vzz_axis": "along ⟨100⟩ (towards a neighbouring O)", "isotope": "93Nb", "quadrupole_coupling_size_MHz": 88.9, "highest_NQR_line_MHz": 14.8}, "O1": {"Vzz_1e21_V_per_m2": 0.67, "asymmetry": 0.0, "isotope": "17O", "quadrupole_coupling_size_MHz": 0.415, "highest_NQR_line_MHz": 0.125}, "O2": {"Vzz_1e21_V_per_m2": -2.38, "asymmetry": 0.0, "isotope": "17O", "quadrupole_coupling_size_MHz": 1.48, "highest_NQR_line_MHz": 0.443}}}, "ground_state": {"method": "r²SCAN", "program": "dft", "energy_above_hull_meV_per_atom": 37, "magnetic_order": "none"}, "notes_on_the_results": {"notes": ["Among the atoms of Nb, Vzz lies along 3 different directions.", "By Löwdin's projections, Nb's d orbitals hold 3.20 electrons, and dxy + dx²−y² − (dxz + dyz)/2 − dz² is −0.05, with z along the axis of Vzz. These counts move charge from anions to cations, so they compare only between sites with like neighbours, and to about 0.03 electron. A positive imbalance makes Vzz more positive, but uneven p orbitals, which aren't counted, often outweigh it.", "At Sr, O1 and O2, a coarser mesh of k-points may change the gradient by up to a quarter, or by 0.04 × 10²¹ V/m² where it is small.", "The remaining notes are on the crystal's structure and ground state.", "The ground state's Fermi level lies about 0.3 eV above a gap of about 3.1 eV, with 1 electron between them for every 20 atoms. A functional without exact exchange, or a high symmetry, can spread out a carrier that the real crystal traps."]}, "run_times": {"this_property": ["r²SCAN single point with electric field gradients (20 atoms, 9×9×9 k-mesh): 9 s on 16 vCPUs (AMD EPYC).", "r²SCAN single point with electric field gradients (20 atoms, 7×7×7 k-mesh): 11 s on 4 vCPUs (AMD EPYC).", "r²SCAN single point (20 atoms, 7×7×7 k-mesh): 17 s on 4 vCPUs (AMD EPYC).", "Together these used 4.3 vCPU-minutes."]}}